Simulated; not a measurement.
{"material": "amorphous Nb₀.₉Si₀.₁O₂.₄₅ on monolayer MoSe₂", "family": "amorphous insulators on monolayer channels", "design": {"channel": "MoSe2", "host": "Nb", "guest": "Si", "share": 0.1, "nitrogen": 0}, "what": "one periodic stack of amorphous Nb₀.₉Si₀.₁O₂.₄₅ and monolayer MoSe₂, with two interfaces", "formula": "Mo12Nb30H8O85Se24Si3", "method": "A stack is periodic, with one perfect trigonal prismatic sheet of 12 formula units between the two faces of a film of the insulator. The film was melted and quenched alone by the learned potential PET-MAD, with every mass set to 25 u, and four hydrogens on each face, which extra anions balance (two H₂O in an oxide). Restraints kept it within 21 Å, the anions apart, and each hydrogen on an anion near its face. That potential, with D3's dispersion, laid the sheet on the film and set the stack's height. Then r²SCAN+rVV10 relaxed its atoms for up to about eight steps at Γ, and r²SCAN at one other k-point lined up the sheet and the film's middle by the potentials at their atoms. The insulator's edges are medians over 6 cells of the glass alone, which PET-MAD quenched and r²SCAN relaxed. They are from PBE0 with 1/ε∞ of exact exchange, in one snapshot of PET-MAD's zero-point and 300 K vibrations. The sheet is cut from the 2H crystal, as r²SCAN+rVV10 relaxes that. Its edges are the free sheet's in HSE06, each moved as spin–orbit coupling moves r²SCAN's. The code is our DFT code, but for the crystal, the spin–orbit shifts and the glass's ε∞, which are VASP's.", "check_against_measurements": {"summary": "This method failed its check, against 20 barriers for holes by photoemission on MoS₂ and WS₂ of one or more layers. A change of insulator was 1.31 eV off (root mean square), where 0.5 was allowed and predicting no change gives 1.28. The values were 1.0 eV off, and the worst, one each of TiO₂ and ZnO, 2.5 eV. Three changes of channel on silica were 0.95 eV off, against 0.57. Six conduction edges by internal photoemission were from 0.4 eV too low to 1.4 eV too high. These figures are from before hydrogen was tethered to the anions in the melt. The channel's gap, which the barrier for electrons subtracts, is unchecked, as are the density, the permittivity and the bonds.", "properties": {}}, "caveats": ["The barriers rest on the dipoles of the film's faces, which the potential and the assumed amount of hydrogen set, and the standard errors leave that out. The potential feels no long-range field, and nothing keeps a film unpolarised. So a stack's barriers are for the film's middle, between faces whose own can differ by 2 eV. An insulator that is grown on a sheet may meet it quite differently, and its screening of the sheet's gap isn't included.", "A stack has a gap if r²SCAN gives it over 0.3 eV at its one k-point. The others are averaged in, and the mean is unsound if they are the majority.", "By our own rule, a cell is partly crystallised if its cations' strongest Bragg peak is over half a perfect crystal's. Glassy ones have 0.15 to 0.4 of it, and some lie between.", "The hybrid's gaps of these glasses can miss those of real films by about 2 eV either way. Silica's is 9.9 eV against a measured 8.9 (Afanas'ev and Stesmans, 2000).", "The quick quench leaves defects in some films, such as molecules of water, or silicon with under four anions."], "this_stack": {"electron_barrier_ev": 0.049, "hole_barrier_ev": 3.372, "r2scan_gap_at_one_k_point_ev": 1.315}, "mean_of_all_stacks": {"electron_barrier_ev": -0.085, "hole_barrier_ev": 3.506, "percent_with_a_gap": 100.0}, "partly_crystallised": false, "strongest_bragg_peak_of_the_cations": 0.273, "closest_pair_across_without_hydrogen": {"atoms": "Se–O", "angstrom": 2.74}, "hydrogens_on_no_anion": 0, "oxygens_with_two_or_more_hydrogens": 2, "silicons_with_under_four_anions": 0, "quench_ps": 14.1, "structure_from_learned_potential": {"lattice_angstrom": [[11.46, 0.0, 0.0], [-5.73, 9.924, 0.0], [0.0, 0.0, 24.083]], "sites_fractional": [["Mo", 0.16, 0.6672, 0.0682], ["Se", 0.8273, 0.3326, 0.999], ["Se", 0.8275, 0.3361, 0.1372], ["Mo", 0.3274, 0.0013, 0.0688], ["Se", 0.9941, 0.6677, 0.9988], ["Se", 0.9905, 0.6637, 0.1352], ["Mo", 0.16, 0.1676, 0.0687], ["Se", 0.8272, 0.8348, 0.0002], ["Se", 0.8291, 0.8328, 0.1376], ["Mo", 0.3272, 0.5022, 0.0693], ["Se", 0.993, 0.1667, 0.0002], ["Se", 0.995, 0.169, 0.1382], ["Mo", 0.4932, 0.8333, 0.0692], ["Se", 0.1606, 0.5007, 0.9998], ["Se", 0.1596, 0.5016, 0.1374], ["Mo", 0.4941, 0.335, 0.069], ["Se", 0.1612, 0.0014, 0.9997], ["Se", 0.1605, 0.0013, 0.1368], ["Mo", 0.6601, 0.6678, 0.0691], ["Se", 0.3268, 0.3359, 0.0013], ["Se", 0.3267, 0.3342, 0.1376], ["Mo", 0.8291, 0.0011, 0.07], ["Se", 0.4941, 0.6682, 0.0004], ["Se", 0.4935, 0.6675, 0.1382], ["Mo", 0.6614, 0.1694, 0.0689], ["Se", 0.3283, 0.8354, 1.0], ["Se", 0.3258, 0.8337, 0.1374], ["Mo", 0.8258, 0.4996, 0.067], ["Se", 0.4943, 0.1679, 0.0001], ["Se", 0.4936, 0.1685, 0.1377], ["Mo", 0.9942, 0.8336, 0.0682], ["Se", 0.6588, 0.5016, 0.9995], ["Se", 0.6611, 0.5008, 0.1371], ["Mo", 0.9937, 0.3342, 0.0687], ["Se", 0.6632, 0.0009, 0.0023], ["Se", 0.6598, 0.0022, 0.1371], ["Nb", 0.2801, 0.2, 0.7004], ["O", 0.5846, 0.014, 0.8885], ["O", 0.9449, 0.1209, 0.3216], ["Nb", 0.8255, 0.8833, 0.626], ["Si", 0.9683, 0.9904, 0.8143], ["O", 0.3362, 0.2354, 0.4898], ["O", 0.678, 0.693, 0.6047], ["O", 0.3094, 0.7281, 0.4546], ["O", 0.3557, 0.1849, 0.6309], ["O", 0.3497, 0.7481, 0.8564], ["O", 0.9275, 0.6924, 0.3082], ["Nb", 0.9688, 0.5334, 0.7782], ["O", 0.1412, 0.1618, 0.3985], ["O", 0.1503, 0.8305, 0.6395], ["O", 0.9205, 0.5738, 0.8481], ["Nb", 0.7622, 0.6323, 0.34], ["O", 0.9519, 0.1076, 0.7819], ["O", 0.7825, 0.6681, 0.4133], ["O", 0.3252, 0.4493, 0.846], ["O", 0.0272, 0.5488, 0.4195], ["O", 0.6211, 0.0255, 0.494], ["Nb", 0.5259, 0.6995, 0.576], ["O", 0.5061, 0.8566, 0.3044], ["O", 0.7388, 0.1501, 0.5802], ["O", 0.1898, 0.9985, 0.5516], ["Nb", 0.492, 0.8381, 0.4575], ["O", 0.3231, 0.4311, 0.4504], ["O", 0.5174, 0.7244, 0.8058], ["O", 0.5333, 0.7428, 0.4034], ["O", 0.8161, 0.8653, 0.8262], ["O", 0.5399, 0.5914, 0.7205], ["Nb", 0.9865, 0.0038, 0.3601], ["O", 0.9373, 0.8341, 0.6632], ["Nb", 0.8149, 0.7813, 0.4824], ["O", 0.8024, 0.2128, 0.8443], ["Nb", 0.4786, 0.4242, 0.4848], ["O", 0.5043, 0.3728, 0.5605], ["Nb", 0.6007, 0.3173, 0.3877], ["Nb", 0.1482, 0.3061, 0.433], ["O", 0.7562, 0.656, 0.7643], ["Nb", 0.9489, 0.2273, 0.5627], ["Nb", 0.3568, 0.1552, 0.5551], ["Nb", 0.6952, 0.226, 0.4994], ["O", 0.0361, 0.9237, 0.7756], ["Nb", 0.6877, 0.7758, 0.7677], ["O", 0.3893, 0.3866, 0.2748], ["O", 0.1114, 0.0748, 0.6855], ["O", 0.7287, 0.362, 0.5599], ["O", 0.9478, 0.3617, 0.7511], ["O", 0.7161, 0.2338, 0.4123], ["Nb", 0.1244, 0.7212, 0.4528], ["O", 0.9687, 0.2832, 0.4064], ["O", 0.3444, 0.2374, 0.8785], ["Nb", 0.4845, 0.009, 0.3326], ["O", 0.0339, 0.3561, 0.6082], ["O", 0.6645, 0.8018, 0.4989], ["O", 0.6082, 0.6422, 0.311], ["Nb", 0.3011, 0.5871, 0.8159], ["O", 0.0458, 0.0435, 0.8729], ["O", 0.6608, 0.1374, 0.3074], ["O", 0.9045, 0.8537, 0.5537], ["O", 0.5972, 0.3129, 0.4699], ["O", 0.6508, 0.8961, 0.6094], ["O", 0.9159, 0.9297, 0.4349], ["O", 0.1388, 0.642, 0.3116], ["Nb", 0.5708, 0.9954, 0.5813], ["O", 0.7798, 0.448, 0.7567], ["O", 0.4914, 0.1081, 0.5452], ["O", 0.9172, 0.35, 0.3107], ["O", 0.0775, 0.2453, 0.5058], ["O", 0.7464, 0.8673, 0.7021], ["O", 0.409, 0.6266, 0.6375], ["O", 0.8199, 0.8449, 0.3343], ["O", 0.6771, 0.159, 0.7294], ["O", 0.8774, 0.2972, 0.5022], ["O", 0.717, 0.9033, 0.253], ["O", 0.9146, 0.0649, 0.6055], ["Nb", 0.0972, 0.8803, 0.7087], ["O", 0.4562, 0.8151, 0.5436], ["O", 0.7229, 0.992, 0.3754], ["O", 0.6765, 0.9659, 0.7866], ["O", 0.463, 0.1674, 0.3566], ["O", 0.3187, 0.3807, 0.681], ["Nb", 0.516, 0.9009, 0.827], ["O", 0.9844, 0.7472, 0.4848], ["Nb", 0.71, 0.5033, 0.5808], ["O", 0.4425, 0.9757, 0.7801], ["O", 0.5321, 0.4334, 0.4068], ["O", 0.3055, 0.574, 0.7379], ["Nb", 0.1296, 0.8104, 0.2974], ["O", 0.0513, 0.6969, 0.739], ["O", 0.273, 0.2412, 0.7785], ["Nb", 0.8339, 0.1818, 0.777], ["O", 0.193, 0.4391, 0.3643], ["O", 0.4551, 0.5611, 0.5278], ["Nb", 0.0621, 0.7998, 0.5701], ["O", 0.5253, 0.4227, 0.8051], ["Si", 0.3922, 0.54, 0.693], ["O", 0.1736, 0.752, 0.535], ["O", 0.4846, 0.0065, 0.6478], ["O", 0.1197, 0.8113, 0.2263], ["O", 0.2839, 0.018, 0.7199], ["O", 0.8981, 0.6303, 0.5878], ["O", 0.4679, 0.9516, 0.4064], ["Nb", 0.0622, 0.4814, 0.3519], ["O", 0.716, 0.4447, 0.3349], ["Nb", 0.6283, 0.8136, 0.3359], ["O", 0.4987, 0.2587, 0.7229], ["O", 0.6611, 0.4765, 0.6596], ["O", 0.122, 0.5371, 0.819], ["Nb", 0.8222, 0.1796, 0.3547], ["O", 0.1685, 0.8335, 0.396], ["Nb", 0.4964, 0.0943, 0.7163], ["Nb", 0.6377, 0.4745, 0.7368], ["O", 0.6886, 0.5751, 0.5088], ["O", 0.3268, 0.9429, 0.2939], ["Si", 0.3714, 0.3385, 0.8263], ["O", 0.091, 0.96, 0.3182], ["H", 0.4449, 0.474, 0.2915], ["H", 0.6734, 0.9276, 0.2244], ["H", 0.7966, 0.9076, 0.2374], ["H", 0.3136, 0.342, 0.2995], ["H", 0.8423, 0.5847, 0.8494], ["H", 0.3676, 0.2772, 0.915], ["H", 0.1425, 0.1026, 0.8726], ["H", 0.6726, 0.098, 0.8819]]}, "structure_after_r2scan": {"lattice_angstrom": [[11.46, 0.0, 0.0], [-5.73, 9.924, 0.0], [0.0, 0.0, 24.083]], "sites_fractional": [["Mo", 0.1527, 0.6615, 0.0683], ["Se", 0.8198, 0.3267, 0.9987], ["Se", 0.8204, 0.3297, 0.1375], ["Mo", 0.3206, 0.9952, 0.0691], ["Se", 0.9868, 0.6616, 0.9985], ["Se", 0.9833, 0.6572, 0.1361], ["Mo", 0.1527, 0.1616, 0.0687], ["Se", 0.8208, 0.8287, 0.9999], ["Se", 0.8222, 0.8271, 0.1378], ["Mo", 0.3201, 0.4962, 0.0692], ["Se", 0.9861, 0.161, 0.9997], ["Se", 0.9877, 0.1629, 0.1384], ["Mo", 0.4855, 0.8271, 0.0689], ["Se", 0.1534, 0.4948, 0.9995], ["Se", 0.1523, 0.4953, 0.1378], ["Mo", 0.4866, 0.3282, 0.0692], ["Se", 0.1545, 0.9954, 0.9998], ["Se", 0.1535, 0.9959, 0.1374], ["Mo", 0.6531, 0.6617, 0.0688], ["Se", 0.3197, 0.3295, 0.0012], ["Se", 0.3196, 0.3284, 0.1381], ["Mo", 0.8221, 0.9952, 0.0697], ["Se", 0.4865, 0.6619, 0.9996], ["Se", 0.4868, 0.6617, 0.1383], ["Mo", 0.6536, 0.1631, 0.0688], ["Se", 0.3204, 0.829, 0.9996], ["Se", 0.3189, 0.8273, 0.1379], ["Mo", 0.8189, 0.4936, 0.0671], ["Se", 0.4869, 0.1618, 0.9999], ["Se", 0.4868, 0.162, 0.1384], ["Mo", 0.9878, 0.8276, 0.0684], ["Se", 0.6514, 0.4947, 0.9992], ["Se", 0.6542, 0.4949, 0.1375], ["Mo", 0.9862, 0.3278, 0.0686], ["Se", 0.6556, 0.9946, 0.0016], ["Se", 0.6523, 0.9955, 0.1369], ["Nb", 0.2806, 0.2009, 0.6998], ["O", 0.5745, 0.0231, 0.8879], ["O", 0.9521, 0.1275, 0.3203], ["Nb", 0.8243, 0.8839, 0.6268], ["Si", 0.9683, 0.9908, 0.8155], ["O", 0.3392, 0.2401, 0.4876], ["O", 0.6778, 0.6947, 0.6042], ["O", 0.3147, 0.7281, 0.4543], ["O", 0.3518, 0.1879, 0.6281], ["O", 0.348, 0.7484, 0.8569], ["O", 0.9387, 0.6984, 0.3156], ["Nb", 0.9669, 0.5314, 0.7775], ["O", 0.1437, 0.1636, 0.3992], ["O", 0.146, 0.8338, 0.6384], ["O", 0.9174, 0.5719, 0.8463], ["Nb", 0.7673, 0.6369, 0.3398], ["O", 0.9511, 0.1085, 0.7841], ["O", 0.778, 0.6725, 0.4132], ["O", 0.3232, 0.4469, 0.8437], ["O", 0.0316, 0.5524, 0.4179], ["O", 0.6245, 0.0293, 0.4937], ["Nb", 0.5253, 0.7024, 0.5761], ["O", 0.5082, 0.8592, 0.3031], ["O", 0.7427, 0.1522, 0.5808], ["O", 0.1931, 0.0003, 0.5485], ["Nb", 0.4972, 0.838, 0.4566], ["O", 0.3255, 0.4356, 0.4494], ["O", 0.517, 0.7263, 0.8065], ["O", 0.5419, 0.7471, 0.4011], ["O", 0.8159, 0.865, 0.8262], ["O", 0.54, 0.5939, 0.7201], ["Nb", 0.9887, 0.0086, 0.3589], ["O", 0.9311, 0.8326, 0.666], ["Nb", 0.8178, 0.7859, 0.4819], ["O", 0.8011, 0.2166, 0.8452], ["Nb", 0.4811, 0.4301, 0.4834], ["O", 0.5051, 0.3768, 0.5591], ["Nb", 0.5992, 0.3197, 0.3855], ["Nb", 0.1495, 0.3074, 0.4331], ["O", 0.7538, 0.656, 0.765], ["Nb", 0.95, 0.2282, 0.5625], ["Nb", 0.3598, 0.1599, 0.553], ["Nb", 0.6971, 0.231, 0.4975], ["O", 0.0357, 0.9249, 0.7756], ["Nb", 0.6861, 0.7771, 0.7684], ["O", 0.4387, 0.3545, 0.3007], ["O", 0.112, 0.0739, 0.6847], ["O", 0.7298, 0.3645, 0.5585], ["O", 0.9442, 0.3594, 0.7512], ["O", 0.7186, 0.2406, 0.4112], ["Nb", 0.1293, 0.7243, 0.4519], ["O", 0.9699, 0.2824, 0.4064], ["O", 0.3463, 0.2369, 0.8781], ["Nb", 0.4878, 0.012, 0.3318], ["O", 0.0349, 0.3594, 0.6067], ["O", 0.6663, 0.8061, 0.4981], ["O", 0.6142, 0.6474, 0.3082], ["Nb", 0.301, 0.5881, 0.8159], ["O", 0.0467, 0.0416, 0.8738], ["O", 0.6626, 0.1441, 0.3073], ["O", 0.9071, 0.858, 0.5538], ["O", 0.6007, 0.3191, 0.4678], ["O", 0.6511, 0.8977, 0.6086], ["O", 0.9151, 0.9335, 0.4344], ["O", 0.148, 0.6479, 0.3102], ["Nb", 0.574, 0.0003, 0.5797], ["O", 0.7781, 0.4481, 0.7545], ["O", 0.4966, 0.1151, 0.5437], ["O", 0.9227, 0.3539, 0.3098], ["O", 0.0794, 0.2473, 0.5059], ["O", 0.7425, 0.8708, 0.7028], ["O", 0.4075, 0.6253, 0.6366], ["O", 0.8248, 0.8475, 0.3329], ["O", 0.673, 0.157, 0.7307], ["O", 0.8787, 0.2986, 0.5019], ["O", 0.7253, 0.9174, 0.2531], ["O", 0.9149, 0.0657, 0.6066], ["Nb", 0.095, 0.8792, 0.7092], ["O", 0.4588, 0.8197, 0.5435], ["O", 0.73, 0.9977, 0.3723], ["O", 0.6763, 0.9685, 0.7901], ["O", 0.4595, 0.1579, 0.3627], ["O", 0.318, 0.3821, 0.6826], ["Nb", 0.5127, 0.903, 0.8289], ["O", 0.9873, 0.7519, 0.4823], ["Nb", 0.7109, 0.506, 0.5806], ["O", 0.4394, 0.968, 0.777], ["O", 0.5357, 0.4396, 0.4068], ["O", 0.3068, 0.5798, 0.7377], ["Nb", 0.1368, 0.8167, 0.2973], ["O", 0.0491, 0.6958, 0.7381], ["O", 0.2705, 0.235, 0.7783], ["Nb", 0.8309, 0.18, 0.7788], ["O", 0.1958, 0.4413, 0.3641], ["O", 0.4581, 0.5683, 0.5258], ["Nb", 0.0642, 0.8045, 0.5679], ["O", 0.5221, 0.419, 0.8032], ["Si", 0.3915, 0.5421, 0.6935], ["O", 0.1734, 0.751, 0.5341], ["O", 0.4861, 0.0124, 0.6456], ["O", 0.1144, 0.8114, 0.2272], ["O", 0.2827, 0.0166, 0.719], ["O", 0.8973, 0.635, 0.5864], ["O", 0.4764, 0.9508, 0.4055], ["Nb", 0.0691, 0.4879, 0.3501], ["O", 0.7249, 0.4507, 0.3364], ["Nb", 0.6326, 0.817, 0.3327], ["O", 0.4951, 0.2575, 0.7208], ["O", 0.6596, 0.4773, 0.6586], ["O", 0.1215, 0.5362, 0.8174], ["Nb", 0.8262, 0.1856, 0.3538], ["O", 0.1821, 0.8405, 0.3965], ["Nb", 0.4943, 0.093, 0.7154], ["Nb", 0.636, 0.4754, 0.7365], ["O", 0.6906, 0.5795, 0.5086], ["O", 0.3325, 0.95, 0.2916], ["Si", 0.3687, 0.3352, 0.8258], ["O", 0.0964, 0.9663, 0.3187], ["H", 0.4541, 0.4454, 0.3052], ["H", 0.682, 0.9433, 0.2245], ["H", 0.8029, 0.9182, 0.2368], ["H", 0.3475, 0.2972, 0.3143], ["H", 0.8581, 0.6095, 0.8468], ["H", 0.3659, 0.2756, 0.915], ["H", 0.1441, 0.0974, 0.8741], ["H", 0.6641, 0.106, 0.8837]]}, "definitions": "The barrier for holes is the channel's valence edge less the insulator's, and that for electrons is the insulator's conduction edge less the channel's. By our own rule, the glass's valence edge passes over one filled level for every 20 anions, which in oxides usually puts it 0.2 to 0.7 eV under the highest, and with nitrogen can put it further. Its conduction edge passes over up to as many empty levels that are spread over fewer than ten atoms.", "run_times": ["r²SCAN and HSE06 on the channel in our DFT code, 2 runs (3 to 12 atoms): 10 to 58 s each on 16 vCPUs (AMD EPYC).", "melt, quench and vibrations of the glass with PET-MAD, 6 runs (100 atoms): 766 to 1,734 s each on 4 vCPUs (AMD EPYC, Intel Xeon).", "r²SCAN relaxation of the glass in our DFT code, 6 runs (100 atoms): 225 to 1,044 s each on 16 vCPUs (AMD EPYC, Intel Xeon).", "levels of the glass in our DFT code, once with HSE06 and twice with dielectric-dependent PBE0, 6 runs (100 atoms): 267 to 774 s each on 16 vCPUs (AMD EPYC, Intel Xeon).", "melt and quench of the film with PET-MAD, 16 runs (126 atoms): 2,004 to 3,536 s each on 4 vCPUs (AMD EPYC).", "relaxation of the sheet on the film with PET-MAD and D3, 16 runs (162 atoms): 391 to 1,200 s each on 4 vCPUs (AMD EPYC).", "r²SCAN+rVV10 relaxation of the stack in our DFT code, 16 runs (162 atoms): 89 to 270 s each on 16 vCPUs (AMD EPYC, Intel Xeon)."]}